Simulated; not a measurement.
{"formula": "TlCl", "space_group": "Pm-3m", "property": "the band gap in LAK, TASK, mTASK or HLE17, semilocal stand-ins for a hybrid", "method": {"name": "a meta-GGA made for gaps, starting from the crystal as relaxed in r²SCAN+rVV10", "program": "VASP 6.6.1", "settings": {"functional": "mTASK"}, "run_in": "mTASK", "in_general": "Each meta-GGA is self-consistent on the ground state's structure and magnetic order, without spin–orbit coupling. In our tests against measured gaps, mean errors for s–p semiconductors and wide-gap insulators were: TASK +0.1 and −0.5 eV, mTASK +0.4 and +0.5, LAK −0.2 and −2.4, HLE17 −0.3 and −1.7, and r²SCAN −0.6 and −2.5. All were low for oxides with empty d shells, and TASK averaged −0.7 in oxides and fluorides. VASP gives the levels, and our own scripts find the band edges. Any check in GPAW calls Libxc through a wrapper of our own for LAK and HLE17, and makes some of its PAW files afresh.", "caveats": ["With Tl, Pb or Bi, mTASK's gaps lay 1.0 eV over the measured ones on average in our six tests, partly for want of spin–orbit coupling."]}, "notes": ["With Tl, Pb or Bi, mTASK's gaps lay 1.0 eV over the measured ones on average in our six tests, partly for want of spin–orbit coupling."], "structure": {"cell": {"a": 3.794}, "sites": [["Tl", "1a", 0, 0, 0], ["Cl", "1b", 0.5, 0.5, 0.5]], "relaxed_in": "r²SCAN+rVV10", "starting_structure": "a measured one from the Crystallography Open Database"}, "values": {"band_gap_in_mTASK_in_eV": 4.06, "excess_of_the_least_direct_gap_over_the_band_gap_in_mTASK_in_eV": 0}, "notes_on_the_results": {"notes": ["Band gap in mTASK, by VASP, on the structure that r²SCAN+rVV10 gave: 4.06 eV, direct, at X.", "Band gap in r²SCAN+rVV10 itself, by our DFT code in the ground state: 2.36 eV, direct, at X."]}, "run_times": {"this_calculation": ["VASP, mTASK ground state and band-edge search (2 atoms, 256 k-points): 44 s on 16 vCPUs (AMD EPYC)."]}}